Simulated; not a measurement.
{"formula": "Ag9In2Sn", "space_group": "P4/mmm", "property": "optical response and colour of a metal", "method": {"name": "r²SCAN", "program": "dft", "known_error": "In our tests on 21 metals, its reflectance near 633 nm missed the measured one by 4 percentage points in the median, but by 19 to 28 in copper, TiN and AuAl₂, and in an earlier test by 38 in VN."}, "notes": ["The spectrum is that of independent particles, without local fields or spin–orbit coupling. The free electrons' damping isn't calculated, but taken as 0.1 eV. The transitions between bands are smeared by 0.1 eV, and their lifetimes, which would smooth peaks and dips, are left out.", "A reflectance is a flat surface's at normal incidence, and the colour is that of its mirror reflection in daylight. They and ε are means over polarisations. The film is free-standing and has that mean ε, and the sunlight is AM1.5G. The sphere is far smaller than the wavelength, and a value for a range is a mean over photon energy. The dip is the lowest clear local minimum from 390 to 750 nm, and its place is only rough.", "r²SCAN puts the filled d bands of Ag too high, so any transitions from them begin too low, in a true metal by some tenths of an eV.", "The lowest plasmon is taken as the first energy at which ε₁ rises through zero with an ε₂ under 2, or under 5 if that zero is sharp.", "The remaining notes are on the crystal's structure and ground state.", "r²SCAN puts grey tin, the reference for Sn, about 0.1 eV per atom too far below white tin, the metal (against the real difference in Mehl et al., arXiv:2010.07168). So a metal's formation energy can be about 0.1 eV too high for each Sn atom, as our fit to measured intermetallics also finds, with a wide scatter. That changes its energy above the hull only where elemental Sn is a competing phase."], "values": {"unscreened_plasma_energy_of_free_electrons_eV": 7.62, "least_unscreened_plasma_energy_over_polarisations_eV": 7.23, "polarisation_of_plasmon_and_onset": "none, as they are those of the mean ε", "lowest_plasmon_eV": null, "interband_onset_eV": null, "reflectance_percent": {"450 nm": 62, "550 nm": 80, "633 nm": 88, "650 nm": 89}, "permittivity_at_633_nm": {"ε1": -20, "ε2": 6.2}, "dip_in_reflectance": {"wavelength_nm": 450, "reflectance_percent": 62}, "interband_ε2": {"0.5 eV": 64, "0.75 eV": 34, "1 eV": 35, "1.25 eV": 24, "1.5 eV": 14, "2 eV": 5.2, "3 eV": 6.8, "5 eV": 4.0}, "plasmonic_quality_−ε1/ε2_at_633_nm": 3.2, "colour_CIELAB": {"L*": 92, "a*": 2, "b*": 13, "C*": 13}, "sunlight_absorbed_by_an_opaque_piece_percent": 17, "daylight_through_a_10_nm_film_percent": 41, "width_of_hyperbolic_range_eV": 0.0, "absorption_of_a_small_sphere_in_water_um2_per_um3": {"400 to 700 nm": 20, "700 to 1350 nm": 1.5}, "mean_interband_ε2_from_800_to_2500_nm": 31}, "structure": {"cell": {"a": 4.19, "c": 12.651}, "sites": [["Ag", "1a", 0, 0, 0], ["Ag", "2e", 0, 0.5, 0.5], ["Ag", "2g", 0, 0, 0.334], ["Ag", "4i", 0, 0.5, 0.1687], ["In", "2h", 0.5, 0.5, 0.3341], ["Sn", "1c", 0.5, 0.5, 0]], "relaxed_in": "r²SCAN", "starting_structure": "a calculated one from the Alexandria database"}, "ground_state": {"method": "r²SCAN", "program": "dft", "energy_above_hull_meV_per_atom": 26, "magnetic_order": "none"}, "notes_on_the_results": {"notes": ["The free electrons' plasma energy is 7.62 eV (7.8 across c and 7.2 along c). The mean ε₁ first rises through zero at 8.38 eV, but with an ε₂ of 2.0 that is too damped to count as a plasmon. With such a loss a zero counts only if its width is under a fifth of its energy, and this one's width is more than that energy. The mean ε has no plasmon up to 22 eV.", "Up to 8 eV, the mean ε₂ of the transitions between bands has a local peak of 7.8 at 2.8 eV. It is already over 1 at 0.3 eV, the lowest energy that is looked at, so no onset is given.", "The absorption of a small sphere of it in water has no strong, clear peak between 0.5 and 5 eV, but rises to 97 μm² per μm³ by 5 eV. The sphere's plasmon needs ε₁ near −3.5 and a small ε₂."]}, "run_times": {"this_property": ["r²SCAN single point with independent-particle optics (12 atoms, 288 k-points, 174 bands, k·p interpolation between the k-points): 2.6 min on 4 vCPUs (Intel Xeon)."]}}